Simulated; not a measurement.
{"formula": "YTiCo", "space_group": "P4/nmm", "property": "plasma frequency and Fermi velocity", "method": {"name": "r²SCAN", "program": "The DFT code and BoltzTraP2 26.3.1", "known_error": "In our tests on 28 metals, its plasma frequencies missed the measured ones by 13% in the median and were mostly too high, most of all in the magnets Fe and FeSn, at 1.7 and 2.6 times the measured."}, "notes": ["BoltzTraP2 interpolated the bands from 1086 irreducible k-points. The sums over the Fermi surface are at 300 K, without spin–orbit coupling. The plasma frequency is Drude's, unscreened. All electrons are taken to have one mean free path λ, which isn't calculated. Correlations that make electrons heavier are left out.", "The remaining notes are on the crystal's structure and ground state.", "r²SCAN puts the magnetic metals Cr, Fe and Co too low in energy beside many of their compounds, so one that has been made can seem unstable, most of all where that element is among its competing phases."], "structure": {"origin_choice": 2, "cell": {"a": 4.254, "c": 6.264}, "sites": [["Y", "2c", 0.25, 0.25, 0.3653], ["Ti", "2a", 0.75, 0.25, 0], ["Co", "2c", 0.25, 0.25, 0.8106]], "relaxed_in": "r²SCAN", "starting_structure": "a calculated one from the Alexandria database"}, "values": {"plasma_frequency_eV": 3.53, "rms_fermi_velocity_1e5_m_per_s": 2.58, "resistivity_times_mean_free_path_1e-16_ohm_m2": 10.7, "lowest_plasma_frequency_eV": 3.29, "highest_plasma_frequency_eV": 3.64, "resistivity_times_mean_free_path_along_best_axis_1e-16_ohm_m2": 10.2, "resistivity_times_mean_free_path_along_worst_axis_1e-16_ohm_m2": 11.9}, "ground_state": {"method": "r²SCAN", "program": "dft", "energy_above_hull_meV_per_atom": 150, "magnetic_order": "none"}, "notes_on_the_results": {"notes": ["The plasma frequency is 3.64 eV in the ab plane and 3.29 along c, with a root mean square of 3.53. On their own k-mesh, these sums have 1.35 states per eV and atom at the Fermi level.", "The resistivity times λ is 10.2 × 10⁻¹⁶ Ω m² in the ab plane and 11.9 along c, with a harmonic mean of 10.7."]}, "run_times": {"this_property": ["r²SCAN single point with band energies, 2 runs (6 atoms, 392 k-points): 14 s (bands at 75 k-points) and 16 s (bands at 168 k-points) on 4 vCPUs (AMD EPYC).", "r²SCAN single point with band energies, 5 runs (6 atoms, 392 k-points): from 7 s (bands at 320 k-points) to 12 s (bands at 1,086 k-points) on 16 vCPUs (AMD EPYC), summing to 51 s.", "BoltzTraP2, band interpolation and Boltzmann transport, 4 runs (6 atoms, 5 bands): from 4 s (432 irreducible k-points) to 10 s (1,086 irreducible k-points) on 4 vCPUs (AMD EPYC), summing to 24 s.", "Together these used 17 vCPU-minutes."]}}